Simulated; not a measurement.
{"formula": "HoAl3", "space_group": "Pm-3m", "property": "Seebeck coefficient against doping and temperature", "of": {"carriers": "holes"}, "method": {"name": "Boltzmann equation at a constant relaxation time, on r²SCAN's bands with spin–orbit coupling", "program": "VASP 6.6.1 and BoltzTraP2 26.3.1", "known_error": "In our tests on six undoped semimetals at 300 K, it had the wrong sign in four, and missed the measured coefficients by 9 to 177 μV/K. In later tests with our DFT code on ScAs and WSi₂, whose bands overlap by over 1 eV, it had the right signs, and missed their small coefficients by up to 7 μV/K. Our only test on a doped crystal whose bands overlap by over 0.1 eV in r²SCAN was Cu₃SbSe₄, which is really a semiconductor, and there it missed measured coefficients by up to 340 μV/K."}, "notes": ["The bands are VASP's, with its own PAW files, since our DFT code can't give spin–orbit coupling with the PAW files that we made to hold 4f in the core. So their gap without the coupling can differ from the ground state's.", "Each mass is that of one parabolic band with as many holes and the same conductivity or Seebeck coefficient. Those are of the holes alone, and count the undoped crystal's own among them. The Seebeck mass is null where no such band was found.", "While one sign of carrier conducts, the coefficient depends on how the relaxation time changes with energy, and not on its length. The second set of values has scattering in proportion to the density of states, which in doped crystals missed measurements by more, nearly always falling short, and sometimes had the wrong sign. Among undoped semimetals it had the measured sign in CoSi, NbP, NbAs, TaAs and ScAs, but on r²SCAN's bands not in Fe₂VAl.", "Doping only moves the Fermi level in the static crystal's bands, which is crude at 10²¹ per cm³. Phonon drag and polarons are left out, and whether the crystal can be so doped or so heated isn't calculated.", "The remaining notes are on the crystal's structure and ground state.", "A real form can lie above another if it is made at high pressure or temperature. DFT can also misrank two forms, as r²SCAN puts rutile above anatase, and hcp Co above bcc.", "Ho is calculated as trivalent, with its 4f electrons held in the core, so their moment and levels are left out. Its PAW file is pslibrary's, regenerated with an added f projector that was set by agreement with VASP."], "caution": "Some of these results are doubtful; see the notes after them.", "values": {"net_doping_per_cm3": [1e+18, 1e+19, 1e+20, 1e+21], "seebeck_coefficient_microvolt_per_K": {"300 K": [0, 0, 0, 0], "600 K": [0, 0, 0, -1], "900 K": [-1, -1, -1, -2]}, "seebeck_coefficient_with_scattering_by_density_of_states_microvolt_per_K": {"300 K": [2, 2, 1, -2], "600 K": [1, 1, 1, -2], "900 K": [0, 0, 0, -3]}, "conductivity_over_relaxation_time_1e18_per_ohm_m_s": {"300 K": [740, 740, 740, 740], "600 K": [740, 740, 740, 740], "900 K": [740, 740, 740, 740]}, "undoped_seebeck_coefficient_microvolt_per_K": {"300 K": 0, "600 K": 0, "900 K": -1}, "undoped_seebeck_coefficient_with_scattering_by_density_of_states_microvolt_per_K": {"300 K": 2, "600 K": 1, "900 K": 0}, "undoped_conductivity_over_relaxation_time_1e18_per_ohm_m_s": {"300 K": 740, "600 K": 740, "900 K": 740}, "undoped_carriers_of_each_sign_per_cm3": {"300 K": 5.5e+21, "600 K": 5.6e+21, "900 K": 5.6e+21}, "fermi_level_below_the_valence_band_top_eV": {"300 K": [0.86, 0.86, 0.87, 0.93], "600 K": [0.86, 0.86, 0.87, 0.93], "900 K": [0.86, 0.86, 0.87, 0.93]}, "conductivity_mass_in_electron_masses": {"300 K": [0.4, 0.4, 0.4, 0.44], "600 K": [0.4, 0.4, 0.41, 0.45], "900 K": [0.41, 0.41, 0.42, 0.45]}, "seebeck_mass_in_electron_masses": {"300 K": [null, null, null, null], "600 K": [0.4, 0.4, 0.39, 0.28], "900 K": [0.43, 0.43, 0.42, 0.32]}, "doping_at_that_power_factor_per_cm3": {"300 K": 1e+17}, "seebeck_coefficient_at_that_power_factor_microvolt_per_K": {"300 K": 0}, "overlap_of_these_bands_eV": 3.18}, "structure": {"cell": {"a": 4.219}, "sites": [["Ho", "1a", 0, 0, 0], ["Al", "3c", 0, 0.5, 0.5]], "relaxed_in": "r²SCAN", "starting_structure": "a calculated one from the Materials Project"}, "ground_state": {"method": "r²SCAN", "program": "our DFT code", "energy_above_hull_meV_per_atom": 7, "magnetic_order_without_4f_moments": "none"}, "notes_on_the_results": {"notes": ["The undoped crystal's own electrons and holes change the coefficient by 10 μV/K or more up to 10²¹ per cm³ at 300 K, up to 10²¹ at 600 K and up to 10²¹ at 900 K, and the second set's often at heavier doping and lower temperature too. Those values, of which some even have their sign reversed, hang on the overlap, and on giving electrons and holes the same relaxation time. r²SCAN can close a real gap. In our DFT code and without spin–orbit coupling, HSE06 gives these bands no gap.", "The bands have an overlap of 3.18 eV, against an overlap of 3.38 eV without spin–orbit coupling. A narrow gap or an overlap can change much with the method, and these results with it. The 4f electrons of Ho are held in the core. That leaves out their moments, which would scatter the carriers, and their levels, which may lie in the gap and trap them.", "Within 0.3 eV of their top, the valence bands have maxima at a point near k = (0.39, 0.04, 0.04) (24 valleys) and at a point near k = (0.5, 0.1, 0) (12 valleys, 0.01 eV lower). Here k is in the reciprocal axes of the conventional cell. Valleys with a barrier of under 15 meV between them count as one.", "BoltzTraP2 interpolated the bands from 652 k-points that symmetry leaves distinct, and misses further points in and around the overlap by about 7 meV.", "If the real crystal has a gap, even HSE06 may leave it too narrow or closed, since the structure was relaxed without one, which can move the bonds that set it.", "The undoped values hang on the overlap, and the coefficient above all on the assumption that electrons and holes have the same relaxation time.", "The highest power factor is sought among the dopings of 10¹⁷ to 10²¹ per cm³ that give the coefficient the carriers' own sign, and leave the Fermi level within 0.5 eV of the overlap. At 300 K it is still rising at one of those limits. At 600 and 900 K there is no such doping. At 300 K its coefficient is under 100 μV/K in size, so the carriers' own conduction of heat would leave a poor thermoelectric.", "The remaining notes are on the crystal's structure and ground state.", "The crystal lies 7 meV per atom above another structure of this formula, one from the Materials Project in space group R-3m."]}, "run_times": {"this_property": ["VASP, r²SCAN single point, 2 runs (4 atoms): 13 s (54 k-points, light settings) and 44 s (1,458 k-points) on 4 vCPUs (AMD EPYC).", "VASP, r²SCAN single point with band energies (4 atoms, 686 k-points, bands at 78 k-points): 99 s on 4 vCPUs (AMD EPYC).", "VASP, r²SCAN+SOC single point with band energies, 4 runs (4 atoms, 686 k-points): from 5.9 min (bands at 28 k-points) to 21 min (bands at 254 k-points) on 4 vCPUs, summing to 59 min.", "BoltzTraP2, band interpolation and Boltzmann transport (4 atoms, 9 bands, 652 irreducible k-points): 24 s on 4 vCPUs (AMD EPYC).", "BoltzTraP2, band interpolation and search for valleys (4 atoms, 9 bands, 652 irreducible k-points): 19 s on 4 vCPUs (AMD EPYC).", "Together these used 4.2 vCPU-hours."]}}